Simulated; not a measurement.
{"formula": "K2PbSc2O6", "space_group": "C2/m", "property": "relaxed structure and formation energy", "method": {"name": "r²SCAN", "program": "dft", "known_error": "On oxides and halides in our tests, it missed measured formation enthalpies by 0.07 eV per atom and volumes by 1% on average. Its competing phases and elements may have used any of our builds. Put on one zero, their energies agreed within 0.13 meV per atom in nine of ten, but about one magnetic run in fifty ended in another state."}, "notes": ["A learned potential took the relaxation's first steps, and DFT finished it. No distortion of lower symmetry was looked for, except any that an order of spins or orbitals brings, so the crystal may be unstable against one.", "The values with spin–orbit coupling rest on a further run, with no atom moved. All the others leave it out. In our tests on four compounds of Pb, formation energies lay 0.12 eV per atom below measured enthalpies on average without the coupling, and 0.03 below with it.", "The hull is built from a list of measured and predicted phases of these elements, in the same method. Most of those were relaxed by a learned potential and then loosely by DFT, which in a few left the potential's cell as it was.", "In our tests the cohesive energies of 22 transition metals missed by 0.4 eV per atom on average, and a compound carries its elements' errors in proportion.", "Without spin–orbit coupling, which lowers free atoms of Tl, Pb, Bi and Po, the cohesive energy is too high.", "A label such as O1 counts that element's sites, in the structure's order.", "The formation energy is relative to bcc K, fcc Pb, hcp Sc (ferromagnetic in r²SCAN, unlike the real metal; the moments lower that metal by about 40 meV per Sc atom) and O₂ molecules.", "Our list of phases has no other structure of this formula, so none was compared.", "The gap in r²SCAN is typically 20 to 30% too narrow, by our tests."], "structure": {"cell": {"a": 5.591, "b": 9.716, "c": 6.55, "beta": 106.59}, "sites": [["K", "4g", 0, 0.1676, 0], ["Pb", "2c", 0, 0, 0.5], ["Sc", "4h", 0, 0.3338, 0.5], ["O", "4i", 0.2781, 0, 0.3265], ["O", "8j", 0.2267, 0.1734, 0.674]], "relaxed_in": "r²SCAN", "before_relaxation": {"source": "a calculated one from the Alexandria database", "space_group": "C2/m", "cell": {"a": 5.65, "b": 9.832, "c": 6.625, "beta": 106.53}, "sites": [["K", "4g", 0, 0.1675, 0], ["Pb", "2c", 0, 0, 0.5], ["Sc", "4h", 0, 0.3338, 0.5], ["O", "4i", 0.2794, 0, 0.3264], ["O", "8j", 0.2274, 0.1744, 0.674]]}}, "values": {"formation_energy_eV_per_atom": -2.484, "energy_above_hull_meV_per_atom": 34, "cohesive_energy_eV_per_atom": 5.18, "band_gap_eV": 2.91, "gap_is_direct": false, "least_direct_gap_eV": 3.02, "density_g_per_cm3": 4.59, "volume_Å3_per_atom": 15.5, "magnetic_order": "none", "formation_energy_with_spin_orbit_eV_per_atom": -2.462, "band_gap_with_spin_orbit_eV": 2.92, "least_direct_gap_with_spin_orbit_eV": 3.01, "dimensions_of_bonding": 3, "is_polar": false, "nearest_neighbours_Å": {"Sc–O": 2.12, "Pb–O": 2.17, "K–O": 2.72}, "neighbours": {"K": "6 O (2 at 2.72 and 4 at 2.78 Å)", "Pb": "6 O (2 at 2.17 and 4 at 2.22 Å) [PbO₆ octahedron, angles 81 to 99°]", "Sc": "6 O (2 at 2.12 and 4 at 2.15 Å) [ScO₆ octahedron, angles 82 to 98°]", "O1": "2 Sc at 2.15 Å, 1 Pb at 2.17 Å and 2 K at 2.78 Å", "O2": "2 Sc at 2.12 and 2.15 Å, 1 Pb at 2.22 Å and 2 K at 2.72 and 2.78 Å"}, "shortest_distances_of_other_pairs_Å": {"K–K": 3.22, "Pb–Sc": 3.23, "Sc–Sc": 3.23, "K–Sc": 3.65, "K–Pb": 3.66}, "lowest_mixture_of_other_formulas": [{"formula": "K2PbO3", "space_group": "P6_3/mcm", "share_of_atoms": 0.545, "formation_energy_eV_per_atom": -1.402, "structure_is_from": "the Materials Project"}, {"formula": "Sc2O3", "space_group": "Ia-3", "share_of_atoms": 0.455, "formation_energy_eV_per_atom": -3.857, "structure_is_from": "the Materials Project"}], "energy_above_that_mixture_meV_per_atom": 34}, "notes_on_the_results": {"notes": ["Through its 6 O, Pb shares edges with 6 Sc. Through its 6 O, Sc shares edges with 3 Pb and 3 Sc. That count leaves out K.", "No moments survive from a start with parallel spins.", "The band gap is indirect, from the zone-boundary point k = (0, 1, 0) to Γ. The least direct gap lies at Γ. Here k is in the reciprocal axes of the conventional cell."]}, "run_times": {"relaxation_and_ground_state": ["The learned potential PET-MAD, first guess at the structure, which DFT may not use (11 atoms): 9 s on 4 vCPUs (AMD EPYC).", "r²SCAN single point, 3 runs (11 atoms): from 7 s (40 k-points) to 30 s (4×4×4 k-mesh, spin-polarised) on 4 vCPUs (Intel Xeon), summing to 59 s.", "r²SCAN relaxation (11 atoms, 4×4×4 k-mesh, 5 steps): 19 s on 4 vCPUs (Intel Xeon).", "r²SCAN single point with band energies (11 atoms, 4×4×4 k-mesh, bands at 126 k-points): 16 s on 16 vCPUs (Intel Xeon).", "r²SCAN single point with band energies (11 atoms, 4×4×4 k-mesh, bands at 37 k-points): 14 s on 4 vCPUs (Intel Xeon).", "r²SCAN+SOC single point with band energies (11 atoms, 40 k-points, bands at 10 k-points): 5 s on 16 vCPUs (AMD EPYC).", "Together these used 12 vCPU-minutes."]}}